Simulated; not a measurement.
{"fragment": "Ni(PF3)2", "formula": "NiP2F6", "face": "NiSi₂(111)", "about": "Part of a network of reactions for the thermal atomic layer deposition of NiSi2 on itself. The slab was cut from the crystal at rev-vdW-DF2's lattice (a = 5.437 Å), and is 10.9 Å thick, with its lowest 50% of atoms held and Si outermost. In rev-vdW-DF2 it had the lowest surface energy of 18 endings of 9 low-index faces that aren't polar, each in its smallest cell, at chemical potentials midway between those of the film's equilibria with its two neighbouring solids. In rev-vdW-DF2's tests of this slab with Cl, CO and an adatom, a finer k-mesh than the energies' moved an energy of adsorption by up to 0.02 eV (2.5%), a wider cell (where the site was the same) by 0.009 eV (1.1%), and more held layers by 0.01 eV (1.2%), where the percentages are of those energies' mean size.", "method": "Plane-wave PAW DFT. rev-vdW-DF2 made the structures and vibrations, from starts that learned potentials proposed, and r²SCAN+rVV10, optB88-vdW and RPBE are single points on those structures. optB88-vdW is close kin to rev-vdW-DF2, so their agreement shows little, and RPBE has no dispersion, so it binds large fragments too weakly. A star marks what is adsorbed. Each fragment is alone in its cell on a clean face, where a film that grows is crowded and rough. Energies are electronic, with no zero-point energy unless they say so. The slab is Ni36Si72, with its lowest 54 atoms held, in a cell of 1.15 nm² by 27.5 Å, with a dipole correction. Its k-mesh is 2×2 shifted for structures and 3×3 shifted for energies, which are extrapolated from a Gaussian smearing of 0.2 eV. Each energy had a search for lower electronic states. rev-vdW-DF2's also tested for a magnet, and the other methods have spin only where it found one. Free molecules and solids were relaxed in rev-vdW-DF2 too, in cells and meshes of their own, and each method has one cutoff for them and the slab. Atoms count as bonded within 1.22 times the sum of their covalent radii plus 0.1 Å, and hollows of different stacking aren't told apart. Wavenumbers are with the slab held still, so by the reduced mass the stretch of a bond to one of its atoms is too low, by up to about half where that atom is much the lighter.", "search": "The learned potential PET-MAD relaxed 112 starts, which were made by docking it at random sites. It then tried 96 changes to the lowest. Another learned potential relaxed 144 more starts. DFT relaxed 5 of the proposed structures.", "known_errors": ["Against 9 binding energies of H, O and small molecules on Ru, Rh and Ir, derived from measurements, the mean absolute error was 0.33 eV (29% of the mean size) in rev-vdW-DF2, 0.49 (43%) in r²SCAN+rVV10, 0.33 (29%) in optB88-vdW and 0.29 (25%) in RPBE. In rev-vdW-DF2, all of them were too strong. RPBE's error is mostly that of NH₃ and two alkanes, which it binds too weakly or not at all. In rev-vdW-DF2, 7 differences between them of over 0.2 eV (0.61 on average) were 25% off, and 100% had the right sign. So rev-vdW-DF2 missed our pass mark (0.2 eV and 25%, with differences under 50% off and 85% right in sign). Trends between faces are barely tested. No measured case had a halogen, a precursor or a large ligand, or was on Mo or a compound.", "In all 26 whole reactions that were checked against tabulated enthalpies (of metal halides, carbonyls and RuO₄), all four methods put the way from the gaseous precursor to the film too far uphill, by a mean 1.6 to 1.9 eV a molecule (47% to 57% of the mean size). Their spread doesn't show this error, and how it's shared among the steps is unknown.", "A random 75 early fragments were searched again, about three times as hard and from another seed. In rev-vdW-DF2 that found a state over 0.1 eV lower (3% of a mean formation energy) in 6 of them, by at most 0.8 eV. The larger ones among them had had about 50 to 65 starts on PET-MAD, where later ones have 112."], "first_starts_that_became_something_else_on_PET-MAD": {"Ni(PF2)(PF3)* + F*": 30, "Ni(PF2)2* + 2 F*": 7, "Ni(PF2)F(PF3)*": 5, "Ni(PF3)* + PF3*": 3, "others": 10}, "formation_energy_eV": {"reaction": "Ni(solid) + 6 HF(g) + 2 PH3(g) → Ni(PF3)2* + 6 H2(g)", "rev-vdW-DF2": -4.72, "r²SCAN+rVV10": -5.17, "optB88-vdW": -5.05, "RPBE": -3.1, "range": "2.07 eV, 46% of their mean size (0.45 eV without RPBE)", "signs": "agree"}, "in_rev-vdW-DF2": {"bonded": "Ni to 1 Ni and 3 Si", "bonds_to_the_slab_Å": {"Ni1–Si(s)": [2.45, 2.54, 2.59], "Ni1–Ni(s)": [2.45]}, "own_bonds_Å": {"Ni1–P3": 2.09, "F2–P3": 1.58, "P3–F4": 1.58, "P3–F5": 1.58, "Ni1–P7": 2.08, "F6–P7": 1.58, "P7–F8": 1.58, "P7–F9": 1.58}, "bader_charge_e": -0.18, "bader_charges_e": {"Ni1": -0.08, "F2": -0.81, "P3": 2.32, "F4": -0.79, "F5": -0.8, "F6": -0.81, "P7": 2.36, "F8": -0.79, "F9": -0.79}, "work_function_eV": {"clean": 4.74, "with_it": 5.09}, "d_band_centre_of_the_bonded_atoms_when_clean_eV": -2.67, "largest_move_of_a_slab_atom_Å": 0.22, "wavenumbers_cm-1": "21 26 29 41 48 73 87 109 121 163 173 205 215 279 312 337 345 352 362 485 494 785 799 811 814 825 844", "structure_Å": "Ni1 0.00 0.00 1.51; F2 -1.05 -2.77 2.78; P3 -1.06 -1.19 2.87; F4 -0.58 -1.08 4.38; F5 -2.60 -0.98 3.16; F6 2.24 2.18 2.56; P7 1.13 1.09 2.87; F8 0.32 1.94 3.93; F9 1.99 0.24 3.89; Ni(s) -0.04 0.04 -0.94; Si(s) -1.86 -1.00 0.01; Si(s) 1.77 -1.02 0.15; Si(s) -0.08 2.13 0.11"}, "run_times": ["a search for a fragment's poses with the learned potential PET-MAD (117 atoms): 901 s on 16 vCPUs (AMD EPYC).", "relaxations with a learned potential, and not DFT (117 atoms): 25 s on one shared H100.", "rev-vdW-DF2 relaxation of a slab, 6 runs (108 to 117 atoms): 33 to 636 s each on 16 vCPUs (AMD EPYC, Intel Xeon).", "rev-vdW-DF2 single point on a slab, with a search for lower electronic states, 3 runs (108 to 117 atoms): 26 to 426 s each on 16 vCPUs (AMD EPYC, Intel Xeon).", "r²SCAN+rVV10 single point on a slab, with a search for lower electronic states, 2 runs (108 to 117 atoms): 128 to 547 s each on 16 vCPUs (AMD EPYC, Intel Xeon).", "optB88-vdW single point on a slab, with a search for lower electronic states, 2 runs (108 to 117 atoms): 47 to 114 s each on 16 vCPUs (AMD EPYC).", "RPBE single point on a slab, with a search for lower electronic states, 2 runs (108 to 117 atoms): 45 s each on 16 vCPUs (AMD EPYC).", "rev-vdW-DF2 force constants of an adsorbate by finite differences in the DFT code, 2 runs (117 atoms): 419 to 457 s each on 16 vCPUs (AMD EPYC)."]}